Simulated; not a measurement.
{"material": "amorphous Mg₀.₈Si₀.₂O₀.₇₃N₀.₃₁ on monolayer MoS₂", "family": "amorphous insulators on monolayer channels", "design": {"channel": "MoS2", "host": "Mg", "guest": "Si", "share": 0.2, "nitrogen": 0.3}, "what": "one periodic stack of amorphous Mg₀.₈Si₀.₂O₀.₇₃N₀.₃₁ and monolayer MoS₂, with two interfaces", "formula": "Mg58Mo12H8N24O56S24Si15", "method": "A stack is periodic, with one perfect trigonal prismatic sheet of 12 formula units between the two faces of a film of the insulator. The film was melted and quenched alone by the learned potential PET-MAD, with every mass set to 25 u, and four hydrogens on each face, which extra anions balance (two H₂O in an oxide). Restraints kept it within 21 Å, the anions apart, and each hydrogen on an anion near its face. That potential, with D3's dispersion, laid the sheet on the film and set the stack's height. Then r²SCAN+rVV10 relaxed its atoms for up to about eight steps at Γ, and r²SCAN at one other k-point lined up the sheet and the film's middle by the potentials at their atoms. The insulator's edges are medians over 6 cells of the glass alone, which PET-MAD quenched and r²SCAN relaxed. They are from PBE0 with 1/ε∞ of exact exchange, in one snapshot of PET-MAD's zero-point and 300 K vibrations. The sheet is cut from the 2H crystal, as r²SCAN+rVV10 relaxes that. Its edges are the free sheet's in HSE06, each moved as spin–orbit coupling moves r²SCAN's. The code is our DFT code, but for the crystal, the spin–orbit shifts and the glass's ε∞, which are VASP's.", "check_against_measurements": {"summary": "This method failed its check, against 20 barriers for holes by photoemission on MoS₂ and WS₂ of one or more layers. A change of insulator was 1.31 eV off (root mean square), where 0.5 was allowed and predicting no change gives 1.28. The values were 1.0 eV off, and the worst, one each of TiO₂ and ZnO, 2.5 eV. Three changes of channel on silica were 0.95 eV off, against 0.57. Six conduction edges by internal photoemission were from 0.4 eV too low to 1.4 eV too high. These figures are from before hydrogen was tethered to the anions in the melt. The channel's gap, which the barrier for electrons subtracts, is unchecked, as are the density, the permittivity and the bonds.", "properties": {}}, "caveats": ["The barriers rest on the dipoles of the film's faces, which the potential and the assumed amount of hydrogen set, and the standard errors leave that out. The potential feels no long-range field, and nothing keeps a film unpolarised. So a stack's barriers are for the film's middle, between faces whose own can differ by 2 eV. An insulator that is grown on a sheet may meet it quite differently, and its screening of the sheet's gap isn't included.", "A stack has a gap if r²SCAN gives it over 0.3 eV at its one k-point. The others are averaged in, and the mean is unsound if they are the majority.", "By our own rule, a cell is partly crystallised if its cations' strongest Bragg peak is over half a perfect crystal's. Glassy ones have 0.15 to 0.4 of it, and some lie between.", "The hybrid's gaps of these glasses can miss those of real films by about 2 eV either way. Silica's is 9.9 eV against a measured 8.9 (Afanas'ev and Stesmans, 2000).", "The quick quench leaves defects in some films, such as molecules of water, or silicon with under four anions."], "this_stack": {"electron_barrier_ev": null, "hole_barrier_ev": null, "r2scan_gap_at_one_k_point_ev": 0.1}, "mean_of_all_stacks": {"electron_barrier_ev": null, "hole_barrier_ev": null, "percent_with_a_gap": 31.25}, "partly_crystallised": false, "strongest_bragg_peak_of_the_cations": 0.203, "closest_pair_across_without_hydrogen": {"atoms": "S–O", "angstrom": 2.86}, "hydrogens_on_no_anion": 0, "oxygens_with_two_or_more_hydrogens": 0, "silicons_with_under_four_anions": 0, "quench_ps": 15.3, "structure_from_learned_potential": {"lattice_angstrom": [[11.0, 0.0, 0.0], [-5.5, 9.526, 0.0], [0.0, 0.0, 27.155]], "sites_fractional": [["Mo", 0.172, 0.6928, 0.0585], ["S", 0.8377, 0.3586, 0.0015], ["S", 0.8373, 0.3586, 0.115], ["Mo", 0.3388, 0.0255, 0.0592], ["S", 0.0054, 0.6934, 0.0016], ["S", 0.006, 0.6927, 0.116], ["Mo", 0.172, 0.1917, 0.0595], ["S", 0.8386, 0.8565, 0.0038], ["S", 0.8389, 0.8581, 0.1176], ["Mo", 0.3386, 0.5246, 0.0591], ["S", 0.0053, 0.1911, 0.0022], ["S", 0.0059, 0.1936, 0.1164], ["Mo", 0.5053, 0.8586, 0.0588], ["S", 0.172, 0.5249, 0.0015], ["S", 0.1689, 0.5248, 0.1154], ["Mo", 0.5049, 0.3578, 0.0593], ["S", 0.1717, 0.0253, 0.0022], ["S", 0.1733, 0.026, 0.1168], ["Mo", 0.672, 0.6905, 0.0598], ["S", 0.3384, 0.3577, 0.002], ["S", 0.3387, 0.3584, 0.1166], ["Mo", 0.8387, 0.025, 0.0598], ["S", 0.5064, 0.6917, 0.002], ["S", 0.5069, 0.6929, 0.1158], ["Mo", 0.6705, 0.1915, 0.0585], ["S", 0.3394, 0.8596, 0.0015], ["S", 0.3386, 0.8584, 0.1161], ["Mo", 0.8384, 0.5258, 0.0588], ["S", 0.5042, 0.1917, 0.0016], ["S", 0.5053, 0.1919, 0.1163], ["Mo", 0.0067, 0.8592, 0.0599], ["S", 0.6709, 0.5248, 0.0019], ["S", 0.6718, 0.5239, 0.1167], ["Mo", 0.0038, 0.3576, 0.0585], ["S", 0.6726, 0.0245, 0.0018], ["S", 0.6707, 0.0261, 0.116], ["Si", 0.8262, 0.2303, 0.5193], ["Mg", 0.901, 0.7329, 0.5745], ["Mg", 0.7362, 0.3713, 0.7086], ["N", 0.9288, 0.1532, 0.5241], ["N", 0.3637, 0.3734, 0.3959], ["Mg", 0.1922, 0.1755, 0.4164], ["O", 0.2585, 0.8126, 0.3643], ["N", 0.9152, 0.2909, 0.7514], ["Mg", 0.5841, 0.457, 0.4038], ["N", 0.4379, 0.2832, 0.5921], ["O", 0.637, 0.9006, 0.6137], ["Si", 0.9485, 0.172, 0.7815], ["O", 0.9478, 0.4528, 0.3825], ["O", 0.3642, 0.3298, 0.7704], ["O", 0.6604, 0.2681, 0.7732], ["O", 0.784, 0.5297, 0.5865], ["Mg", 0.2085, 0.3716, 0.7826], ["Mg", 0.8128, 0.8816, 0.8454], ["Mg", 0.4105, 0.4278, 0.5469], ["N", 0.142, 0.0095, 0.4649], ["O", 0.2019, 0.9484, 0.7687], ["O", 0.6428, 0.8774, 0.2262], ["Si", 0.9088, 0.402, 0.2446], ["O", 0.5517, 0.3689, 0.6929], ["O", 0.9286, 0.8604, 0.6893], ["O", 0.6955, 0.8234, 0.3357], ["Mg", 0.6433, 0.7226, 0.4991], ["N", 0.6255, 0.0523, 0.3261], ["Mg", 0.6098, 0.4638, 0.6257], ["O", 0.0407, 0.2405, 0.4173], ["Mg", 0.9844, 0.5506, 0.5989], ["O", 0.405, 0.8607, 0.7507], ["O", 0.3192, 0.5681, 0.459], ["O", 0.8808, 0.9942, 0.9032], ["Mg", 0.7511, 0.4107, 0.5305], ["O", 0.5292, 0.6535, 0.7472], ["O", 0.7813, 0.8136, 0.5741], ["O", 0.6353, 0.1547, 0.6774], ["Si", 0.6226, 0.7468, 0.6001], ["Mg", 0.5212, 0.6424, 0.2412], ["Mg", 0.922, 0.6123, 0.3692], ["O", 0.9143, 0.5535, 0.8088], ["Mg", 0.435, 0.0093, 0.3525], ["Mg", 0.4752, 0.9263, 0.4603], ["Mg", 0.8957, 0.1603, 0.8752], ["O", 0.2721, 0.7709, 0.4633], ["N", 0.7337, 0.6834, 0.2601], ["Si", 0.3673, 0.4524, 0.4509], ["Mg", 0.5827, 0.9812, 0.5599], ["Si", 0.8056, 0.6102, 0.7931], ["Mg", 0.7855, 0.0034, 0.4692], ["N", 0.7083, 0.2048, 0.5647], ["O", 0.9969, 0.7727, 0.414], ["Si", 0.6605, 0.6563, 0.3166], ["O", 0.1842, 0.5993, 0.566], ["Si", 0.1927, 0.8267, 0.3102], ["O", 0.7385, 0.6223, 0.3634], ["Mg", 0.8767, 0.019, 0.6934], ["Mg", 0.1202, 0.9543, 0.646], ["O", 0.3422, 0.5903, 0.2114], ["O", 0.6835, 0.9315, 0.7147], ["Mg", 0.6031, 0.861, 0.78], ["Mg", 0.1816, 0.6172, 0.2278], ["N", 0.0125, 0.7577, 0.5149], ["N", 0.8343, 0.2312, 0.2255], ["O", 0.4612, 0.0729, 0.4247], ["O", 0.5346, 0.5269, 0.4683], ["O", 0.0207, 0.7302, 0.3109], ["O", 0.829, 0.2904, 0.8801], ["O", 0.2206, 0.3005, 0.3079], ["Mg", 0.2426, 0.1487, 0.7391], ["N", 0.8971, 0.7826, 0.807], ["Mg", 0.9601, 0.6762, 0.6871], ["Mg", 0.4603, 0.1729, 0.6601], ["O", 0.2714, 0.3264, 0.4911], ["O", 0.9156, 0.4607, 0.6649], ["Mg", 0.7978, 0.2263, 0.6333], ["Mg", 0.7062, 0.1283, 0.7457], ["Mg", 0.5029, 0.5723, 0.8143], ["O", 0.9335, 0.2236, 0.3286], ["O", 0.6508, 0.3212, 0.3945], ["O", 0.1301, 0.7107, 0.7322], ["O", 0.0284, 0.0442, 0.3612], ["Mg", 0.3598, 0.6697, 0.7208], ["N", 0.132, 0.0608, 0.5806], ["Mg", 0.8351, 0.3503, 0.8125], ["O", 0.5796, 0.2943, 0.489], ["Mg", 0.5436, 0.3449, 0.7752], ["O", 0.2562, 0.7844, 0.2652], ["Mg", 0.4958, 0.1679, 0.5489], ["Mg", 0.7107, 0.7249, 0.7091], ["Mg", 0.1982, 0.9441, 0.5331], ["Mg", 0.8305, 0.8811, 0.2368], ["O", 0.7957, 0.0203, 0.3931], ["N", 0.4893, 0.6379, 0.5625], ["N", 0.2255, 0.3551, 0.5964], ["Mg", 0.0951, 0.6362, 0.5014], ["Si", 0.3367, 0.4382, 0.34], ["N", 0.3053, 0.9676, 0.676], ["Mg", 0.2069, 0.8839, 0.4249], ["O", 0.0669, 0.4362, 0.265], ["Mg", 0.0319, 0.2393, 0.2619], ["Mg", 0.1027, 0.382, 0.5455], ["O", 0.791, 0.588, 0.7312], ["N", 0.8282, 0.8429, 0.4619], ["O", 0.3135, 0.5338, 0.8268], ["Mg", 0.946, 0.3485, 0.4394], ["Si", 0.6093, 0.217, 0.4426], ["Mg", 0.7651, 0.281, 0.3449], ["Mg", 0.9087, 0.0312, 0.5843], ["Mg", 0.1096, 0.1385, 0.5121], ["O", 0.5168, 0.8496, 0.3975], ["Mg", 0.5383, 0.9301, 0.6709], ["Si", 0.981, 0.8429, 0.4687], ["Mg", 0.672, 0.0576, 0.2553], ["Mg", 0.0704, 0.7481, 0.8004], ["O", 0.9264, 0.1516, 0.6413], ["Mg", 0.051, 0.4709, 0.7169], ["N", 0.3845, 0.9508, 0.5537], ["Mg", 0.3184, 0.6863, 0.4012], ["N", 0.4891, 0.5465, 0.3108], ["Mg", 0.8741, 0.6188, 0.2598], ["N", 0.7385, 0.1802, 0.4606], ["O", 0.262, 0.5315, 0.3548], ["Mg", 0.1559, 0.0935, 0.3007], ["N", 0.0447, 0.1247, 0.7431], ["Si", 0.2601, 0.2209, 0.6057], ["Mg", 0.4231, 0.4546, 0.7094], ["O", 0.9614, 0.545, 0.2125], ["O", 0.6018, 0.7619, 0.8447], ["O", 0.5875, 0.8756, 0.5005], ["Mg", 0.9994, 0.9277, 0.7578], ["O", 0.8175, 0.4173, 0.2894], ["Si", 0.6455, 0.9336, 0.3597], ["Mg", 0.3114, 0.5655, 0.6172], ["O", 0.0538, 0.2564, 0.8288], ["Si", 0.9535, 0.1369, 0.3726], ["O", 0.6465, 0.5162, 0.8145], ["Si", 0.2728, 0.8794, 0.7289], ["O", 0.2435, 0.1865, 0.6674], ["Mg", 0.8579, 0.8389, 0.3872], ["O", 0.371, 0.7422, 0.6539], ["Mg", 0.2756, 0.822, 0.615], ["N", 0.7923, 0.0409, 0.8069], ["N", 0.0174, 0.0533, 0.2447], ["Mg", 0.1159, 0.2759, 0.6719], ["O", 0.0553, 0.7506, 0.6227], ["O", 0.6168, 0.6451, 0.6471], ["N", 0.2337, 0.4633, 0.708], ["N", 0.9438, 0.4157, 0.5124], ["Mg", 0.3713, 0.7061, 0.5198], ["Mg", 0.072, 0.4343, 0.3369], ["O", 0.2632, 0.0007, 0.315], ["H", 0.3204, 0.5252, 0.1848], ["H", 0.8451, 0.2191, 0.189], ["H", 0.6206, 0.8796, 0.1919], ["H", 0.0664, 0.0649, 0.2116], ["H", 0.56, 0.7768, 0.8735], ["H", 0.9208, 0.979, 0.9321], ["H", 0.2657, 0.5137, 0.8578], ["H", 0.8183, 0.3351, 0.9087]]}, "structure_after_r2scan": {"lattice_angstrom": [[11.0, 0.0, 0.0], [-5.5, 9.526, 0.0], [0.0, 0.0, 27.155]], "sites_fractional": [["Mo", 0.1404, 0.709, 0.0548], ["S", 0.8074, 0.3768, 0.9977], ["S", 0.8066, 0.3753, 0.1122], ["Mo", 0.3076, 0.0421, 0.0545], ["S", 0.9736, 0.7088, 0.9974], ["S", 0.9743, 0.7096, 0.1125], ["Mo", 0.1408, 0.2086, 0.0542], ["S", 0.8052, 0.8728, 0.9983], ["S", 0.8071, 0.8751, 0.1127], ["Mo", 0.3076, 0.5424, 0.0544], ["S", 0.9732, 0.209, 0.9972], ["S", 0.975, 0.2084, 0.1115], ["Mo", 0.4742, 0.8756, 0.054], ["S", 0.1402, 0.5423, 0.9972], ["S", 0.1414, 0.5424, 0.1121], ["Mo", 0.4743, 0.375, 0.0547], ["S", 0.1402, 0.0413, 0.9971], ["S", 0.1413, 0.0426, 0.1119], ["Mo", 0.6403, 0.7079, 0.0551], ["S", 0.3081, 0.3757, 0.997], ["S", 0.3069, 0.375, 0.1117], ["Mo", 0.807, 0.0413, 0.0547], ["S", 0.4746, 0.7085, 0.9967], ["S", 0.4745, 0.7102, 0.1113], ["Mo", 0.6407, 0.2089, 0.0546], ["S", 0.3066, 0.875, 0.997], ["S", 0.3081, 0.8757, 0.112], ["Mo", 0.8074, 0.5427, 0.0552], ["S", 0.4744, 0.2089, 0.9971], ["S", 0.474, 0.2082, 0.1121], ["Mo", 0.9737, 0.8752, 0.0549], ["S", 0.6409, 0.5419, 0.9975], ["S", 0.6399, 0.5414, 0.1127], ["Mo", 0.9738, 0.3758, 0.0548], ["S", 0.6415, 0.0426, 0.9968], ["S", 0.6399, 0.0415, 0.1119], ["Si", 0.834, 0.2286, 0.5199], ["Mg", 0.9098, 0.7301, 0.5755], ["Mg", 0.7422, 0.3649, 0.7113], ["N", 0.9366, 0.1518, 0.525], ["N", 0.3712, 0.3725, 0.3957], ["Mg", 0.201, 0.1766, 0.4192], ["O", 0.2679, 0.8113, 0.364], ["N", 0.9168, 0.2839, 0.7531], ["Mg", 0.5921, 0.4548, 0.4046], ["N", 0.4446, 0.2803, 0.5938], ["O", 0.6444, 0.896, 0.6142], ["Si", 0.9519, 0.1662, 0.7832], ["O", 0.9526, 0.4519, 0.382], ["O", 0.3666, 0.3183, 0.7722], ["O", 0.6639, 0.2602, 0.7759], ["O", 0.7908, 0.5266, 0.5877], ["Mg", 0.2143, 0.3637, 0.7847], ["Mg", 0.8181, 0.8771, 0.8477], ["Mg", 0.4169, 0.4245, 0.5486], ["N", 0.1525, 0.0095, 0.4665], ["O", 0.2044, 0.9371, 0.7736], ["O", 0.6459, 0.8759, 0.2276], ["Si", 0.9148, 0.3989, 0.2415], ["O", 0.5582, 0.3625, 0.6948], ["O", 0.9337, 0.8526, 0.6919], ["O", 0.7129, 0.8308, 0.3288], ["Mg", 0.656, 0.722, 0.5003], ["N", 0.6336, 0.0526, 0.3246], ["Mg", 0.6172, 0.4594, 0.6277], ["O", 0.046, 0.2377, 0.4181], ["Mg", 0.9909, 0.5465, 0.6009], ["O", 0.4095, 0.8531, 0.7536], ["O", 0.3284, 0.5662, 0.4584], ["O", 0.9123, 0.9971, 0.904], ["Mg", 0.7597, 0.4113, 0.5307], ["O", 0.5316, 0.6448, 0.7503], ["O", 0.7885, 0.8093, 0.5743], ["O", 0.6394, 0.1447, 0.679], ["Si", 0.631, 0.7426, 0.6009], ["Mg", 0.5255, 0.6465, 0.2424], ["Mg", 0.9323, 0.6151, 0.3702], ["O", 0.9168, 0.5461, 0.8136], ["Mg", 0.4434, 0.0119, 0.3513], ["Mg", 0.4939, 0.923, 0.456], ["Mg", 0.9011, 0.1541, 0.8765], ["O", 0.2878, 0.7731, 0.4642], ["N", 0.7371, 0.674, 0.2592], ["Si", 0.3773, 0.4511, 0.4512], ["Mg", 0.5893, 0.9782, 0.5609], ["Si", 0.8082, 0.6018, 0.7962], ["Mg", 0.7976, 0.0038, 0.4699], ["N", 0.7156, 0.2032, 0.5652], ["O", 0.0092, 0.7754, 0.414], ["Si", 0.6664, 0.6499, 0.316], ["O", 0.1925, 0.5962, 0.5665], ["Si", 0.2023, 0.8236, 0.3098], ["O", 0.7456, 0.623, 0.3637], ["Mg", 0.8833, 0.0127, 0.6949], ["Mg", 0.1232, 0.9495, 0.6484], ["O", 0.3477, 0.5859, 0.2085], ["O", 0.69, 0.9192, 0.717], ["Mg", 0.6052, 0.8531, 0.7826], ["Mg", 0.188, 0.6135, 0.2271], ["N", 0.0216, 0.7554, 0.5155], ["N", 0.8331, 0.2295, 0.2215], ["O", 0.47, 0.0685, 0.4237], ["O", 0.5449, 0.5268, 0.4679], ["O", 0.0302, 0.7268, 0.3102], ["O", 0.8299, 0.28, 0.8835], ["O", 0.2303, 0.2992, 0.3068], ["Mg", 0.2468, 0.1378, 0.74], ["N", 0.8974, 0.7745, 0.8096], ["Mg", 0.9638, 0.6712, 0.6891], ["Mg", 0.4652, 0.1659, 0.6623], ["O", 0.2805, 0.3244, 0.4911], ["O", 0.9191, 0.4531, 0.6664], ["Mg", 0.8039, 0.2227, 0.6347], ["Mg", 0.708, 0.1209, 0.7479], ["Mg", 0.5088, 0.5663, 0.8175], ["O", 0.9425, 0.2241, 0.3288], ["O", 0.657, 0.3175, 0.394], ["O", 0.1337, 0.7023, 0.7345], ["O", 0.0376, 0.0438, 0.3613], ["Mg", 0.3648, 0.6628, 0.7226], ["N", 0.1375, 0.0568, 0.5827], ["Mg", 0.8386, 0.3428, 0.8151], ["O", 0.5871, 0.2913, 0.4887], ["Mg", 0.5466, 0.3362, 0.7774], ["O", 0.2651, 0.7799, 0.2646], ["Mg", 0.5048, 0.1685, 0.5502], ["Mg", 0.7128, 0.7207, 0.7117], ["Mg", 0.2058, 0.9426, 0.5356], ["Mg", 0.8266, 0.8825, 0.2552], ["O", 0.8031, 0.0167, 0.3915], ["N", 0.4977, 0.635, 0.5631], ["N", 0.2322, 0.3524, 0.5973], ["Mg", 0.1057, 0.6347, 0.5031], ["Si", 0.342, 0.4362, 0.3404], ["N", 0.3055, 0.9643, 0.6809], ["Mg", 0.2218, 0.8871, 0.4267], ["O", 0.0725, 0.431, 0.2621], ["Mg", 0.0441, 0.238, 0.2638], ["Mg", 0.1096, 0.379, 0.546], ["O", 0.7966, 0.5797, 0.7345], ["N", 0.8397, 0.8439, 0.4625], ["O", 0.3195, 0.5219, 0.8313], ["Mg", 0.9537, 0.3488, 0.4393], ["Si", 0.617, 0.2139, 0.4424], ["Mg", 0.773, 0.2812, 0.3444], ["Mg", 0.9148, 0.0285, 0.5854], ["Mg", 0.1181, 0.1364, 0.5143], ["O", 0.5288, 0.8414, 0.3942], ["Mg", 0.5496, 0.9231, 0.6721], ["Si", 0.9922, 0.8428, 0.4694], ["Mg", 0.6726, 0.0592, 0.253], ["Mg", 0.0734, 0.7392, 0.8034], ["O", 0.9311, 0.1465, 0.643], ["Mg", 0.0558, 0.4661, 0.7192], ["N", 0.3908, 0.9525, 0.5596], ["Mg", 0.3263, 0.6829, 0.4006], ["N", 0.4939, 0.5493, 0.3116], ["Mg", 0.8833, 0.6171, 0.2587], ["N", 0.7459, 0.1766, 0.4603], ["O", 0.2636, 0.5263, 0.3543], ["Mg", 0.1653, 0.0913, 0.3013], ["N", 0.0481, 0.1172, 0.7457], ["Si", 0.2665, 0.2178, 0.6075], ["Mg", 0.424, 0.4429, 0.7115], ["O", 0.9703, 0.544, 0.2098], ["O", 0.6071, 0.7562, 0.8485], ["O", 0.5964, 0.8741, 0.501], ["Mg", 0.0033, 0.9201, 0.7607], ["O", 0.8269, 0.4142, 0.2873], ["Si", 0.6561, 0.9335, 0.3567], ["Mg", 0.3197, 0.5643, 0.6171], ["O", 0.057, 0.2535, 0.8306], ["Si", 0.9623, 0.1362, 0.3727], ["O", 0.6489, 0.5067, 0.8173], ["Si", 0.2761, 0.8717, 0.7329], ["O", 0.2508, 0.1871, 0.6691], ["Mg", 0.8689, 0.8403, 0.3881], ["O", 0.3777, 0.7381, 0.6559], ["Mg", 0.2808, 0.8195, 0.6189], ["N", 0.7957, 0.0351, 0.8099], ["N", 0.0186, 0.0485, 0.2478], ["Mg", 0.1211, 0.2722, 0.6732], ["O", 0.0615, 0.7454, 0.6248], ["O", 0.6259, 0.6426, 0.6482], ["N", 0.2368, 0.4563, 0.711], ["N", 0.9508, 0.414, 0.5125], ["Mg", 0.3823, 0.7023, 0.5191], ["Mg", 0.075, 0.4365, 0.3349], ["O", 0.2727, 0.9977, 0.3127], ["H", 0.3165, 0.5001, 0.1904], ["H", 0.8556, 0.2148, 0.1865], ["H", 0.6463, 0.8798, 0.192], ["H", 0.0503, 0.0417, 0.213], ["H", 0.5578, 0.7676, 0.8757], ["H", 0.9936, 0.0042, 0.9197], ["H", 0.2656, 0.4938, 0.8612], ["H", 0.8213, 0.332, 0.9102]]}, "definitions": "The barrier for holes is the channel's valence edge less the insulator's, and that for electrons is the insulator's conduction edge less the channel's. By our own rule, the glass's valence edge passes over one filled level for every 20 anions, which in oxides usually puts it 0.2 to 0.7 eV under the highest, and with nitrogen can put it further. Its conduction edge passes over up to as many empty levels that are spread over fewer than ten atoms.", "notes_on_the_results": {"why_null": "Most of this design's stacks have no gap, so charge can cross their interfaces and pin the line-up. The mean barriers are left null, as are those of each stack with no gap."}, "run_times": ["r²SCAN and HSE06 on the channel in our DFT code, 2 runs (3 to 12 atoms): 8 to 30 s each on 16 vCPUs (AMD EPYC, Intel Xeon).", "melt, quench and vibrations of the glass with PET-MAD, 6 runs (133 atoms): 2,337 to 3,149 s each on 4 vCPUs (AMD EPYC).", "r²SCAN relaxation of the glass in our DFT code, 6 runs (133 atoms): 149 to 361 s each on 16 vCPUs (AMD EPYC, Intel Xeon).", "levels of the glass in our DFT code, once with HSE06 and twice with dielectric-dependent PBE0, 6 runs (133 atoms): 225 to 472 s each on 16 vCPUs (AMD EPYC, Intel Xeon).", "melt and quench of the film with PET-MAD, 16 runs (161 atoms): 2,232 to 3,647 s each on 4 vCPUs (AMD EPYC).", "relaxation of the sheet on the film with PET-MAD and D3, 16 runs (197 atoms): 511 to 706 s each on 4 vCPUs (AMD EPYC).", "r²SCAN+rVV10 relaxation of the stack in our DFT code, 16 runs (197 atoms): 86 to 236 s each on 16 vCPUs (AMD EPYC, Intel Xeon)."]}